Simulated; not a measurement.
{"formula": "Sc5Te2", "space_group": "Cmcm", "property": "surface energy and work function", "of": {"face": "(1 1 0)", "terminations": ["Sc, with Sc at 0.32 Å and Te at 0.57 Å beneath it as cut", "Te, with Sc at 0.26 Å, Sc at 0.53 Å and Te at 0.79 Å beneath it as cut"]}, "method": {"name": "r²SCAN on a slab", "program": "dft", "known_error": "In our r²SCAN tests on four faces of Fe and Ni, work functions were 0.25 to 1.0 eV too low, and Fe's mean surface energy matched measurement; other magnets' are untested."}, "notes": ["The slab was started in the crystal's magnetic order, and no other was tried at the face.", "The surface stress is rough: in our test on one face of a metal, it went from 0.8 to 1.9 N/m with the mesh and the thickness.", "The moments are sizes, for each element's outermost atoms, however deep those lie. Each is within a sphere whose radius is about 0.4 of its atom's shortest bond, so a change in that bond at the face changes the value by that alone.", "The cut breaks 18.1 Sc–Sc (2.96 to 3.72 Å) and 16.8 Sc–Te (2.93 to 3.04 Å) bonds per nm², for the two new faces together.", "The slab's two sides differ, so its energy and stress are their means, and any pair of numbers is in the order of the terminations.", "The slab is bare and stoichiometric. A learned potential (PET-OMat) chose its cut and starting positions, from which r²SCAN relaxed it, with its middle held. A reconstruction may have been missed, and no other thickness was tried.", "The values leave out spin–orbit coupling.", "The remaining notes are on the crystal's structure and ground state.", "r²SCAN can give a metal moments that are too large, or that the real one lacks, and can choose the wrong order."], "caution": "The crystal's structure or ground state is in some doubt; see the notes after the results.", "structure": {"cell": {"a": 4.194, "b": 36.969, "c": 4.165}, "sites": [["Sc", "4c", 0, 0.0326, 0.25], ["Sc", "4c", 0, 0.2499, 0.25], ["Sc", "4c", 0, 0.4654, 0.25], ["Sc", "4c", 0, 0.612, 0.25], ["Sc", "4c", 0, 0.8267, 0.25], ["Te", "4c", 0, 0.6907, 0.25], ["Te", "4c", 0, 0.9059, 0.25]], "relaxed_in": "r²SCAN", "starting_structure": "a calculated one from the Alexandria database", "slab": {"atoms": 42, "thickness_A": 12.5, "surface_cell": {"a": 4.17, "b": 18.6, "gamma": 90.0}}}, "values": {"mean_surface_energy_J_per_m2": 0.9, "work_function_eV": [3.16, 3.35], "mean_tensile_surface_stress_averaged_over_directions_N_per_m": 1.8, "outer_atoms_move_out_from_slab_middle_A": [{"Sc": -0.34}, {"Te": -0.07}], "moment_within_spheres_of_topmost_atoms_μB": [{"Sc": 0.04}, {"Sc": 0.26}], "their_moment_within_spheres_in_the_crystal_μB": [{"Sc": 0.01}, {"Sc": 0.16}]}, "ground_state": {"method": "r²SCAN", "program": "dft", "energy_above_hull_meV_per_atom": 47, "magnetic_order": "ferromagnetic", "kind_of_order_is_decided_in_this_method": false}, "notes_on_the_results": {"notes": ["Another cut of this face gives 0.91 J/m², as the mean of its two sides.", "Another cut of this face gives 0.9 J/m².", "The remaining notes are on the crystal's structure and ground state.", "The magnetic order is undecided, since the lowest states are too close to rank with confidence."]}, "run_times": {"this_property": ["The learned potential PET-OMat, first guess at the structure, which DFT may not use (14 atoms): 15 s on 4 vCPUs (Intel Xeon).", "The learned potential PET-OMat, screening and relaxations of candidate slabs, 4 runs: from 26 s (at most 96 atoms, 1 face) to 3.2 min (at most 96 atoms, 14 faces) on 16 vCPUs, summing to 5.5 min.", "r²SCAN relaxation in a fixed cell (14 atoms, 81 k-points, spin-polarised, cell with vacuum, 5 steps): 1.8 min on 4 vCPUs (AMD EPYC 9R45).", "r²SCAN relaxation in a fixed cell, 4 runs (42 atoms, 18 k-points, spin-polarised, cell with vacuum): from 4.2 min (5 steps) to 19 min (6 steps) on 16 vCPUs (Intel Xeon), summing to 41 min.", "r²SCAN single point, 3 runs (14 atoms, spin-polarised): from 3.5 min to 6.1 min (both of those: 624 k-points) on 4 vCPUs, summing to 14 min.", "r²SCAN single point (14 atoms, 676 k-points, spin-polarised): 6 s on one H100 GPU.", "r²SCAN single point, 4 runs (42 atoms, 39 k-points, spin-polarised, cell with vacuum): 3.1 to 8.0 min each on 16 vCPUs, summing to 22 min.", "Together these used 19 vCPU-hours and 6 s of an H100.", "These runs were for 5 cuts of its faces together."]}}